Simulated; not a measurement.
{"formula": "Ag2SiTe3", "space_group": "P2_1/c", "property": "surface energy and band edges", "of": {"face": "(1 0 0)", "termination": "AgTe, with Ag at 1.54 Å beneath it as cut"}, "method": {"name": "r²SCAN+rVV10 on a slab, with HSE06 for the band edges that are marked so", "program": "dft", "known_error": "In our tests on ten faces, ionisation energies were on average 0.4 eV off in HSE06 and 0.8 in r²SCAN, and up to 1.1 and 1.7 too low (MgO), and seven faces' affinities 0.3 and 0.4 eV off on average, and up to 0.9 and 1.2; the surface energy is untested."}, "notes": ["The cut parts a slightly buckled plane of atoms, and a face that ends in the whole plane can have very different values.", "The slab is bare and stoichiometric. A learned potential (PET-OMat) chose its cut and starting positions, from which r²SCAN+rVV10 relaxed it, with its middle held. A reconstruction may have been missed.", "The values leave out spin–orbit coupling.", "The remaining notes are on the crystal's structure and ground state.", "r²SCAN+rVV10 puts Cu's and Ag's filled d levels too high, so such a compound's gap is typically 0.6 to 1.1 eV too narrow, and can close."], "caution": "Some of these results are doubtful; see the notes after them.", "structure": {"cell": {"a": 7.189, "b": 7.322, "c": 14.756, "beta": 117.59}, "sites": [["Ag", "4e", 0.0135, 0.1513, 0.3485], ["Ag", "4e", 0.2556, 0.5444, 0.763], ["Si", "4e", 0.3373, 0.6533, 0.5019], ["Te", "4e", 0.0153, 0.7381, 0.8479], ["Te", "4e", 0.3362, 0.1955, 0.0232], ["Te", "4e", 0.3885, 0.6933, 0.1614]], "relaxed_in": "r²SCAN+rVV10", "starting_structure": "a guess, made by putting other elements into another crystal's structure, and relaxing or resizing it with learned potentials", "slab": {"atoms": 72, "thickness_A": 19.1, "surface_cell": {"a": 7.32, "b": 14.76, "gamma": 90.0}}}, "values": {"surface_energy_J_per_m2": 0.36, "ionisation_energy_eV": 5.08, "electron_affinity_eV": 4.33, "ionisation_energy_hse06_eV": 5.33, "electron_affinity_hse06_eV": 4.14, "gap_at_face_eV": 0.76, "tensile_surface_stress_averaged_over_directions_N_per_m": -0.1, "outer_atoms_move_out_from_slab_middle_A": {"Te": -0.13, "Ag": -1.16}}, "ground_state": {"method": "r²SCAN+rVV10", "program": "dft", "energy_above_hull_meV_per_atom": 15, "magnetic_order": "none"}, "notes_on_the_results": {"notes": ["Relaxing moves Ag atoms by up to 1.2 Å, so the values are of a face that has rearranged, and may no longer end as it was cut.", "The cut breaks 11.1 Ag–Te (2.84 to 2.92 Å) bonds per nm², besides 3.7 Ag–Ag (2.91 Å) contacts, for the two new faces together."]}, "run_times": {"this_property": ["The learned potential PET-OMat, first guess at the structure, which DFT may not use (24 atoms): 8 s on 4 vCPUs (AMD EPYC).", "The learned potential PET-OMat, screening and relaxations of candidate slabs, 3 runs (at most 128 atoms): from 66 s (1 face) to 11 min (15 faces) on 16 vCPUs, summing to 14 min.", "r²SCAN+rVV10 relaxation in a fixed cell, 10 runs (cell with vacuum): from 32 s (24 atoms, 16 k-points, 5 steps) to 6.2 min (72 atoms, 8 k-points, 11 steps) on 16 vCPUs, summing to 23 min.", "r²SCAN+rVV10 single point, 16 runs: from 9 s (24 atoms, 9 k-points, cell with vacuum) to 75 s (48 atoms, 12 k-points, cell with vacuum) on 16 vCPUs, summing to 10 min.", "r²SCAN+rVV10 single point with band energies, 7 runs: from 11 s (24 atoms, 24 k-points, bands at 1 k-point) to 4.7 min (72 atoms, 12 k-points, bands at 17 k-points, cell with vacuum) on 16 vCPUs, summing to 12 min.", "HSE06 single point with band energies (24 atoms, 18 k-points, bands at 5 k-points): 72 s on 32 vCPUs (Intel Xeon).", "HSE06 single point (24 atoms, 18 k-points): 39 s on 32 vCPUs (AMD EPYC).", "HSE06 single point, 3 runs (cell with vacuum): from 78 s (24 atoms, 9 k-points) to 6.9 min (48 atoms, 6 k-points) on 16 vCPUs, summing to 11 min.", "Together these used 20 vCPU-hours.", "These runs were for 5 cuts of its faces together."]}}